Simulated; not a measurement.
{"formula": "Rb2Li2HfS4", "space_group": "C2/m", "property": "electric field gradients and quadrupole couplings", "method": {"name": "r²SCAN", "program": "dft", "known_error": "In our tests on 74 crystals, 83 quadrupole couplings of various elements lay typically 10% from the measured ones, and within 25% four times in five, though small ones can be far off."}, "notes": ["The gradients are for atoms at rest. Vzz is the tensor's principal value of largest size. A coupling is the size of eQVzz/h, for the isotope's tabulated quadrupole moment Q (Stone, IAEA, INDC(NDS)-0833, 2021). A site's number counts its element's sites in the structure's order.", "Spin–orbit coupling is left out, which can move the gradients at and beside Hf. In our tests it moved some heavy elements' by next to nothing, and Bi's in Bi₂Se₃ by over half.", "The remaining notes are on the crystal's structure and ground state.", "The gap in r²SCAN is typically 20 to 30% too narrow, by our tests."], "caution": "Some of these results are doubtful; see the notes after them.", "values": {"sites": {"Rb": {"Vzz_1e21_V_per_m2": -4.18, "asymmetry": 0.19, "isotope": "87Rb", "quadrupole_coupling_size_MHz": 13.5, "highest_NQR_line_MHz": 6.79}, "Li": {"Vzz_1e21_V_per_m2": -0.047, "asymmetry": 0.24, "Vzz_axis": "along b", "isotope": "7Li", "quadrupole_coupling_size_MHz": 0.045, "highest_NQR_line_MHz": 0.023}, "Hf": {"Vzz_1e21_V_per_m2": -13.1, "asymmetry": 0.62, "isotope": "177Hf", "quadrupole_coupling_size_MHz": 1067, "highest_NQR_line_MHz": 219}, "S1": {"Vzz_1e21_V_per_m2": -2.65, "asymmetry": 0.76, "isotope": "33S", "quadrupole_coupling_size_MHz": 4.44, "highest_NQR_line_MHz": 2.42}, "S2": {"Vzz_1e21_V_per_m2": -3.74, "asymmetry": 0.85, "isotope": "33S", "quadrupole_coupling_size_MHz": 6.28, "highest_NQR_line_MHz": 3.5}}}, "structure": {"cell": {"a": 14.504, "b": 3.902, "c": 7.621, "beta": 109.28}, "sites": [["Rb", "4i", 0.1378, 0, 0.5607], ["Li", "4i", 0.3199, 0, 0.0172], ["Hf", "2a", 0, 0, 0], ["S", "4i", 0.1856, 0, 0.1572], ["S", "4i", 0.4847, 0, 0.217]], "relaxed_in": "r²SCAN", "starting_structure": "a calculated one from the Alexandria database"}, "ground_state": {"method": "r²SCAN", "program": "dft", "energy_above_hull_meV_per_atom": 9, "magnetic_order": "none"}, "notes_on_the_results": {"notes": ["Where the asymmetry is near 1, Vzz's sign and axis say little."]}, "run_times": {"this_property": ["r²SCAN single point with electric field gradients (9 atoms, 200 k-points): 17 s on 4 vCPUs (Intel Xeon)."]}}